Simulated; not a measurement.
{"formula": "ZnTa4S8", "space_group": "F-43m", "property": "effective masses", "method": {"name": "r²SCAN without spin–orbit coupling or phonons, as the bare bands' conductivity masses, averaged over each edge's carriers at 300 K", "program": "The DFT code and BoltzTraP2 26.3.1"}, "notes": ["The distance to the next band is the least at one k-point, among the states within 0.1 eV of the edge.", "The remaining notes are on the crystal's structure and ground state.", "The ground state's two gaps alone don't show whether spin–orbit coupling has inverted the bands."], "caution": "Some of these results are doubtful; see the notes after them.", "structure": {"cell": {"a": 9.991}, "sites": [["Zn", "4a", 0, 0, 0], ["Ta", "16e", 0.3935, 0.3935, 0.3935], ["S", "16e", 0.1344, 0.1344, 0.1344], ["S", "16e", 0.6318, 0.6318, 0.6318]], "relaxed_in": "r²SCAN", "starting_structure": "a calculated one from the Alexandria database"}, "values": {"electron_mass_mₑ": 0.89, "electron_density_of_states_mass_mₑ": 1.8, "effective_density_of_conduction_states_at_300_K_per_cm3": 5.8e+19, "conduction_bottom_at": "X", "distance_to_the_next_conduction_band_eV": 0.63, "hole_mass_mₑ": 2.2, "hole_density_of_states_mass_mₑ": 9.8, "effective_density_of_valence_states_at_300_K_per_cm3": 7.7e+20, "valence_top_at": "W", "distance_to_the_next_valence_band_eV": 0.0}, "ground_state": {"method": "r²SCAN", "program": "dft", "energy_above_hull_meV_per_atom": 16, "magnetic_order": "none"}, "notes_on_the_results": {"notes": ["The valence band comes within 0.02 eV of its top at X too.", "The gap of these bands, 0.28 eV, is well under HSE06's with spin–orbit coupling, 0.61, so their edges may be other states than the real ones, or have other shapes.", "The remaining notes are on the crystal's structure and ground state.", "In r²SCAN, a gap as narrow as this crystal's is often half the real one, or less."], "on_the_method": {"known_error": "These bands' gap is far from HSE06's, which our tests don't cover, and a light band's mass can then be off by a factor of two or more."}}, "run_times": {"this_property": ["r²SCAN single point with band energies (13 atoms, 5×5×5 k-mesh, bands at 16 k-points): 13 s on 4 vCPUs (AMD EPYC).", "r²SCAN single point with band energies, 4 runs (13 atoms, 5×5×5 k-mesh): from 11 s (bands at 73 k-points) to 31 s (bands at 320 k-points) on 16 vCPUs (AMD EPYC), summing to 76 s.", "BoltzTraP2, band interpolation and Boltzmann transport (13 atoms, 3 bands, 156 irreducible k-points): 4 s on 4 vCPUs (Intel Xeon).", "Together these used 21 vCPU-minutes."]}}